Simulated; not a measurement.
{"formula": "MoCr2Ga", "space_group": "P4_2/mmc", "property": "electric field gradients and quadrupole couplings", "method": {"name": "r²SCAN", "program": "dft", "known_error": "In our tests on 74 crystals, none a known magnet or with a U, 83 quadrupole couplings lay typically 10% from the measured ones, but small ones can be far off, and in four salts with nearly degenerate d orbitals Fe's Mössbauer splittings were mostly 1.6 to 3 times too large."}, "notes": ["The gradients are for atoms at rest. Vzz is the tensor's principal value of largest size. A coupling is the size of eQVzz/h, for the isotope's tabulated quadrupole moment Q (Stone, IAEA, INDC(NDS)-0833, 2021).", "The gradients are those of the magnetic state, whose order, uneven filling of the orbitals or slight distortion can give a site a gradient or an asymmetry that the structure's symmetry forbids. Where it makes a site's atoms differ, the largest is given. An NQR line leaves out the hyperfine field of that order, which would split it.", "The remaining notes are on the crystal's structure and ground state.", "r²SCAN puts the magnetic metals Cr, Fe and Co too low in energy beside many of their compounds, so one that has been made can seem unstable, most of all where that element is among its competing phases.", "r²SCAN can give a metal moments that are too large, or that the real one lacks, and can choose the wrong order."], "caution": "Some of these results are doubtful; see the notes after them.", "structure": {"cell": {"a": 4.798, "c": 4.864}, "sites": [["Mo", "2e", 0, 0, 0.25], ["Cr", "4k", 0.2521, 0.5, 0.5], ["Ga", "2c", 0, 0.5, 0]], "relaxed_in": "r²SCAN", "starting_structure": "a calculated one from the Open Quantum Materials Database"}, "values": {"sites": {"Mo": {"Vzz_1e21_V_per_m2": 10.4, "asymmetry": 0.43, "isotope": "95Mo", "quadrupole_coupling_size_MHz": 5.51, "highest_NQR_line_MHz": 1.6}, "Cr": {"Vzz_1e21_V_per_m2": 2.92, "asymmetry": 0.87, "isotope": "53Cr", "quadrupole_coupling_size_MHz": 10.6, "highest_NQR_line_MHz": 5.93}, "Ga": {"Vzz_1e21_V_per_m2": -3.64, "asymmetry": 0.12, "Vzz_axis": "at right angles to c", "isotope": "69Ga", "quadrupole_coupling_size_MHz": 15.1, "highest_NQR_line_MHz": 7.54}}}, "ground_state": {"method": "r²SCAN", "program": "dft", "energy_above_hull_meV_per_atom": 123, "magnetic_order": "antiferromagnetic"}, "notes_on_the_results": {"notes": ["Among the atoms of Ga, Vzz lies along 2 different directions.", "By Löwdin's projections, Ga's p orbital along the axis of Vzz holds 0.89 electrons, and the two across it 0.89 each on average. These counts move charge from anions to cations, so they compare only between sites with like neighbours, and to about 0.03 electron. In our tests an imbalance of under 0.2 electron followed the gradient poorly.", "At Mo and Cr, a coarser mesh of k-points may change the gradient by up to a quarter, or by 0.04 × 10²¹ V/m² where it is small.", "Where the asymmetry is near 1, Vzz's sign and axis say little.", "The remaining notes are on the crystal's structure and ground state.", "In its magnetic order, a distortion strains the crystal by up to 0.4%, which is averaged out in the structure that is given."]}, "run_times": {"this_property": ["r²SCAN single point with electric field gradients, 2 runs (8 atoms, spin-polarised): 3.1 min (1,764 k-points) and 6.5 min (3,564 k-points) on 16 vCPUs (Intel Xeon).", "r²SCAN single point (8 atoms, 864 k-points, spin-polarised): 61 s on 16 vCPUs (Intel Xeon).", "Together these used 2.8 vCPU-hours."]}}